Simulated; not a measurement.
{"formula": "Rb4PaO5", "space_group": "I4", "property": "electric field gradients and quadrupole couplings", "method": {"name": "r²SCAN", "program": "dft", "known_error": "In our tests on 74 crystals, none a known magnet or with a U, 83 quadrupole couplings lay typically 10% from the measured ones, but small ones can be far off, and in four salts with nearly degenerate d orbitals Fe's Mössbauer splittings were mostly 1.6 to 3 times too large."}, "notes": ["The gradients are for atoms at rest. Vzz is the tensor's principal value of largest size. A coupling is the size of eQVzz/h, for the isotope's tabulated quadrupole moment Q (Stone, IAEA, INDC(NDS)-0833, 2021). A site's number counts its element's sites in the structure's order.", "Spin–orbit coupling is left out, which can move the gradients at and beside Pa. In our tests it moved some heavy elements' by next to nothing, and Bi's in Bi₂Se₃ by over half.", "The gradients are those of the magnetic state, whose order, uneven filling of the orbitals or slight distortion can give a site a gradient or an asymmetry that the structure's symmetry forbids. Where it makes a site's atoms differ, the largest is given. An NQR line leaves out the hyperfine field of that order, which would split it.", "The remaining notes are on the crystal's structure and ground state.", "Few compounds of Pa have been made, so a missing competing phase is likelier than usual.", "The ground state's two gaps alone don't show whether spin–orbit coupling has inverted the bands.", "Without a U, r²SCAN can turn an insulating oxide or halide with moments into a metal.", "r²SCAN can give a metal moments that are too large, or that the real one lacks, and can choose the wrong order."], "caution": "Some of these results are doubtful; see the notes after them.", "structure": {"cell": {"a": 8.722, "c": 5.597}, "sites": [["Rb", "8c", 0.0956, 0.3027, 0], ["Pa", "2a", 0, 0, 0.4734], ["O", "2a", 0, 0, 0.0916], ["O", "8c", 0.0764, 0.2259, 0.5045]], "relaxed_in": "r²SCAN", "starting_structure": "a calculated one from the Alexandria database"}, "values": {"sites": {"Rb": {"Vzz_1e21_V_per_m2": 7.13, "asymmetry": 0.63, "Vzz_axis": "at right angles to c", "isotope": "87Rb", "quadrupole_coupling_size_MHz": 23.0, "highest_NQR_line_MHz": 12.3}, "Pa": {"Vzz_1e21_V_per_m2": null}, "O1": {"Vzz_1e21_V_per_m2": -1.27, "asymmetry": 0.0, "isotope": "17O", "quadrupole_coupling_size_MHz": 0.784, "highest_NQR_line_MHz": 0.235}, "O2": {"Vzz_1e21_V_per_m2": 3.89, "asymmetry": 0.45, "isotope": "17O", "quadrupole_coupling_size_MHz": 2.41, "highest_NQR_line_MHz": 0.698}}}, "ground_state": {"method": "r²SCAN", "program": "dft", "energy_above_hull_meV_per_atom": 84, "magnetic_order": "ferromagnetic", "kind_of_order_is_decided_in_this_method": false}, "notes_on_the_results": {"notes": ["In 10²¹ V/m², Vzz comes out as +30.1 (asymmetry 0.00) at Pa. That isn't given as a value, since the f shell may be partly filled, and this calculation can't be relied on for which of its orbitals are filled.", "At O1 and O2, a coarser mesh of k-points may change the gradient by up to a quarter, or by 0.04 × 10²¹ V/m² where it is small.", "The remaining notes are on the crystal's structure and ground state.", "The magnetic order is undecided, since the lowest states are too close to rank with confidence."]}, "run_times": {"this_property": ["r²SCAN single point with electric field gradients, 2 runs (10 atoms, spin-polarised): 31 s (864 k-points) and 66 s (2,048 k-points) on 16 vCPUs (AMD EPYC)."]}}